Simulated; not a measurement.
{"formula": "MgI2", "space_group": "P-3m1", "property": "one free layer's structure and bands, and the energy to peel it off the crystal", "method": {"name": "r²SCAN+rVV10, with HSE06 for the gap that is marked so", "program": "dft", "known_error": "In our tests its exfoliation energies lay within the wide scatter of measurements for three crystals and 35% under the one measurement for a fourth, the gaps of 11 monolayers were on average a fifth narrower than tunnelling spectra give on a substrate (which itself narrows them), and the ionisation energies of three dichalcogenides were within 0.15 eV of the usual values on a substrate, so that with the narrow gaps their affinities came out 0.4 to 0.6 eV too large, while wide-gap BN's ionisation energy was 1.5 eV too small. Those tests were all without HSE06."}, "notes": ["The layer's other figures leave out spin–orbit coupling.", "The shortest contact between the crystal's layers is I–I.", "The layer was relaxed with about 14 Å of vacuum between its images, keeping its symmetry, and wasn't tested for distortions or unstable vibrations. Its cell is converged to about 0.3% by its stress, with any steps made between relaxations in fixed cells.", "The space group and the ground state are the bulk crystal's, as are the sizes of the errors in the later notes, though their warnings about the method hold for the layer too.", "The remaining notes are on the crystal's structure and ground state.", "The gap of a halide in r²SCAN+rVV10 is typically 25 to 35% too narrow, by our tests.", "With spin–orbit coupling a gap in r²SCAN+rVV10 is usually too narrow, so it needn't be nearer the real one than the gap without."], "caution": "Some of these results are doubtful; see the notes after them.", "values": {"exfoliation_energy_meV_per_Å2": 11.8, "exfoliation_energy_meV_per_atom": 59, "layer_band_gap_eV": 4.27, "layer_gap_is_direct": false, "layer_least_direct_gap_eV": 4.74, "layer_valence_top_at": "Γ", "layer_conduction_bottom_at": "M", "layer_band_gap_hse06_eV": 4.62, "layer_band_gap_with_spin_orbit_eV": 3.92, "layer_ionisation_energy_eV": 6.74, "layer_electron_affinity_eV": 2.47, "layer_magnetic_order": "none", "layer_thickness_between_outermost_nuclei_Å": 3.34, "layer_strain_when_freed_percent": 0.0, "layer_spacing_in_the_crystal_Å": 6.88, "shortest_contact_between_layers_Å": 4.28}, "structure": {"free_layer": {"layer_group_in_its_standard_setting": "p-3m1", "cell": {"a": 4.154, "b": 4.154, "gamma": 120.0}, "columns": ["element", "x", "y", "height_Å"], "atoms": [["Mg", 0.0, 0.0, 0.0], ["I", 0.3333, 0.6667, -1.669], ["I", 0.6667, 0.3333, 1.669]], "relaxed_in": "r²SCAN+rVV10"}, "bulk_crystal": {"cell": {"a": 4.154, "c": 6.881}, "sites": [["Mg", "1a", 0, 0, 0], ["I", "2d", "1/3", "2/3", 0.2425]], "relaxed_in": "r²SCAN+rVV10", "starting_structure": "a measured one from the Crystallography Open Database"}}, "ground_state": {"method": "r²SCAN+rVV10", "program": "dft", "energy_above_hull_meV_per_atom": 0, "magnetic_order": "none"}, "notes_on_the_results": {"notes": ["Where the edges lie is less sure than the gap, since other valleys may come close.", "In HSE06, by the DFT code, at the same positions and without spin–orbit coupling, the layer's gap is 4.62 eV, indirect by 0.48 eV. The crystal's gap in HSE06 is 4.46 eV.", "In the DFT code's r²SCAN+rVV10, the layer's gap is 3.92 eV with spin–orbit coupling and 4.27 eV without."]}, "run_times": {"this_property": ["r²SCAN+rVV10 single point, 6 runs (3 atoms): from 3 s (36 k-points, cell with vacuum) to 8 s (144 k-points) on 4 vCPUs (AMD EPYC), summing to 32 s.", "r²SCAN+rVV10 relaxation in a fixed cell, 2 runs (3 atoms, 36 k-points, cell with vacuum): 6 s (2 steps) and 7 s (3 steps) on 4 vCPUs (AMD EPYC).", "r²SCAN+rVV10 single point with band energies, 4 runs (3 atoms, 36 k-points, cell with vacuum): from 7 s (bands at 35 k-points) to 15 s (bands at 59 k-points) on 4 vCPUs (AMD EPYC), summing to 39 s.", "HSE06 single point with band energies, 2 runs (3 atoms): 8 s (75 k-points, bands at 4 k-points) and 13 s (36 k-points, bands at 3 k-points, cell with vacuum) on 16 vCPUs (AMD EPYC).", "r²SCAN+rVV10+SOC single point with band energies (3 atoms, 36 k-points, bands at 9 k-points, cell with vacuum): 9 s on 4 vCPUs (AMD EPYC).", "r²SCAN+rVV10+SOC single point with band energies (3 atoms, 36 k-points, with a search for the band edges over many further k-points, cell with vacuum): 7 s on 16 vCPUs (AMD EPYC).", "Together these used 14 vCPU-minutes."]}}